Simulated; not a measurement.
{"series": "abstraction by a radical, as the face changes (reaction: NH₂(g) + H* → NH₃(g); crystal: InN; cover of the other sites: H)", "what_changes": "the face", "about": "These values are gathered from the members' own records, and the series may have further members that aren't given here. A pair of members is compared in the methods that have both. The methods disagree on it if two put it in opposite orders, each by more than any stated margin, and it's otherwise too close to tell if one is within that margin. Signs are counted likewise. A percentage is null where the mean size is within the margin. Agreement between methods doesn't show that they're right.", "quantities": [{"quantity": "the barrier from the lowest earlier minimum on the surface to the saddle, in eV", "methods_and_checks": ["Plane-wave PAW DFT on slabs in the DFT code, with no zero-point terms. A learned potential proposed the structures, r²SCAN+rVV10 converged them, and any other method is a single point on those. This sort of step missed our check against measurements. Against 3 measured activation energies for an H atom to take hydrogen from silicon or diamond, with zero-point terms added and the lowest of our mechanisms for each, r²SCAN+rVV10 was off by 0.15 eV on average (131% of their mean size), and too low in each. Most of that error is diamond's, as silicon has almost no barrier. RPBE has no dispersion term, so can put a state that dispersion binds, as it does a large adsorbed molecule, far too high. The methods' agreement is therefore also counted without it."], "members": [{"member": "(000-1), at a surface N atom, with one top atom in four uncovered", "note": "Its own record lists a doubt. It counts from the gas bound at another site.", "r²SCAN+rVV10": 0.59, "HSE06-D3(BJ)": 0.61, "rev-vdW-DF2": 0.48, "RPBE": 0.36}, {"member": "(0001), at a surface In atom, with one top atom in four uncovered", "note": "A path with no barrier was found."}, {"member": "(0001)-2×2 with N adatoms, at a surface N adatom", "note": "Its own record lists a doubt.", "r²SCAN+rVV10": 0.52, "HSE06-D3(BJ)": 0.44, "rev-vdW-DF2": 0.47, "RPBE": 0.41}], "agreement": {"margin": 0.03, "all methods but RPBE": {"on_each_member's_sign": {"agree": 2, "disagree": 0}, "on_each_pair's_order": {"agree": 0, "disagree": 0, "too_close_to_tell": 1}}, "all methods": {"on_each_member's_sign": {"agree": 2, "disagree": 0}, "on_each_pair's_order": {"agree": 0, "disagree": 1}}, "HSE06-D3(BJ) against r²SCAN+rVV10": {"on_each_member's_sign": {"agree": 2, "disagree": 0}, "on_each_pair's_order": {"agree": 1, "disagree": 0}, "mean_difference": -0.03, "mean_absolute_difference_as_percent_of_the_mean_size": 9.0, "mean_absolute_difference_in_changes_between_members_as_percent_of_their_mean_size": 142.9}, "rev-vdW-DF2 against r²SCAN+rVV10": {"on_each_member's_sign": {"agree": 2, "disagree": 0}, "on_each_pair's_order": {"agree": 0, "disagree": 0, "too_close_to_tell": 1}, "mean_difference": -0.08, "mean_absolute_difference_as_percent_of_the_mean_size": 14.4, "mean_absolute_difference_in_changes_between_members_as_percent_of_their_mean_size": 85.7}, "RPBE against r²SCAN+rVV10": {"on_each_member's_sign": {"agree": 2, "disagree": 0}, "on_each_pair's_order": {"agree": 0, "disagree": 1}, "mean_difference": -0.17, "mean_absolute_difference_as_percent_of_the_mean_size": 30.6, "mean_absolute_difference_in_changes_between_members_as_percent_of_their_mean_size": 171.4}}}, {"quantity": "the largest rise on the whole way from the reactants to the products, any desorption included, in eV", "methods_and_checks": ["Plane-wave PAW DFT on slabs in the DFT code, with no zero-point terms. A learned potential proposed the structures, r²SCAN+rVV10 converged them, and any other method is a single point on those. This sort of step missed our check against measurements. Against 3 measured activation energies for an H atom to take hydrogen from silicon or diamond, with zero-point terms added and the lowest of our mechanisms for each, r²SCAN+rVV10 was off by 0.15 eV on average (131% of their mean size), and too low in each. Most of that error is diamond's, as silicon has almost no barrier. RPBE has no dispersion term, so can put a state that dispersion binds, as it does a large adsorbed molecule, far too high. The methods' agreement is therefore also counted without it."], "members": [{"member": "(000-1), at a surface N atom, with one top atom in four uncovered", "note": "Its own record lists a doubt. It counts from the gas bound at another site.", "r²SCAN+rVV10": 0.59, "HSE06-D3(BJ)": 0.61, "rev-vdW-DF2": 0.48, "RPBE": 0.36}, {"member": "(0001), at a surface In atom, with one top atom in four uncovered", "note": "No saddle was found. Its own record lists a doubt. One of its states has partly filled levels, and so no true spin state.", "r²SCAN+rVV10": 1.51, "HSE06-D3(BJ)": 1.52, "rev-vdW-DF2": 1.32, "RPBE": 0.88}, {"member": "(0001)-2×2 with N adatoms, at a surface N adatom", "note": "Its own record lists a doubt.", "r²SCAN+rVV10": 1.35, "HSE06-D3(BJ)": 1.36, "rev-vdW-DF2": 1.11, "RPBE": 0.63}], "agreement": {"margin": 0.03, "all methods but RPBE": {"on_each_member's_sign": {"agree": 3, "disagree": 0}, "on_each_pair's_order": {"agree": 3, "disagree": 0}}, "all methods": {"on_each_member's_sign": {"agree": 3, "disagree": 0}, "on_each_pair's_order": {"agree": 3, "disagree": 0}}, "HSE06-D3(BJ) against r²SCAN+rVV10": {"on_each_member's_sign": {"agree": 3, "disagree": 0}, "on_each_pair's_order": {"agree": 3, "disagree": 0}, "mean_difference": 0.0133, "mean_absolute_difference_as_percent_of_the_mean_size": 1.2, "mean_absolute_difference_in_changes_between_members_as_percent_of_their_mean_size": 1.1}, "rev-vdW-DF2 against r²SCAN+rVV10": {"on_each_member's_sign": {"agree": 3, "disagree": 0}, "on_each_pair's_order": {"agree": 3, "disagree": 0}, "mean_difference": -0.18, "mean_absolute_difference_as_percent_of_the_mean_size": 15.7, "mean_absolute_difference_in_changes_between_members_as_percent_of_their_mean_size": 14.1}, "RPBE against r²SCAN+rVV10": {"on_each_member's_sign": {"agree": 3, "disagree": 0}, "on_each_pair's_order": {"agree": 3, "disagree": 0}, "mean_difference": -0.527, "mean_absolute_difference_as_percent_of_the_mean_size": 45.8, "mean_absolute_difference_in_changes_between_members_as_percent_of_their_mean_size": 53.3}}}, {"quantity": "the saddle's energy from the gas, in eV", "methods_and_checks": ["Plane-wave PAW DFT on slabs in the DFT code, with no zero-point terms. A learned potential proposed the structures, r²SCAN+rVV10 converged them, and any other method is a single point on those. This sort of step missed our check against measurements. Against 3 measured activation energies for an H atom to take hydrogen from silicon or diamond, with zero-point terms added and the lowest of our mechanisms for each, r²SCAN+rVV10 was off by 0.15 eV on average (131% of their mean size), and too low in each. Most of that error is diamond's, as silicon has almost no barrier. RPBE has no dispersion term, so can put a state that dispersion binds, as it does a large adsorbed molecule, far too high. The methods' agreement is therefore also counted without it."], "members": [{"member": "(000-1), at a surface N atom, with one top atom in four uncovered", "note": "Its own record lists a doubt.", "r²SCAN+rVV10": -0.09, "HSE06-D3(BJ)": 0.03, "rev-vdW-DF2": -0.25, "RPBE": 0.12}, {"member": "(0001), at a surface In atom, with one top atom in four uncovered", "note": "A path with no barrier was found."}, {"member": "(0001)-2×2 with N adatoms, at a surface N adatom", "note": "Its own record lists a doubt.", "r²SCAN+rVV10": -0.89, "HSE06-D3(BJ)": -0.92, "rev-vdW-DF2": -0.84, "RPBE": -0.43}], "agreement": {"margin": 0.03, "all methods but RPBE": {"on_each_member's_sign": {"agree": 1, "disagree": 0, "too_close_to_tell": 1}, "on_each_pair's_order": {"agree": 1, "disagree": 0}}, "all methods": {"on_each_member's_sign": {"agree": 1, "disagree": 1}, "on_each_pair's_order": {"agree": 1, "disagree": 0}}, "HSE06-D3(BJ) against r²SCAN+rVV10": {"on_each_member's_sign": {"agree": 1, "disagree": 0, "too_close_to_tell": 1}, "on_each_pair's_order": {"agree": 1, "disagree": 0}, "mean_difference": 0.045, "mean_absolute_difference_as_percent_of_the_mean_size": 15.3, "mean_absolute_difference_in_changes_between_members_as_percent_of_their_mean_size": 18.8}, "rev-vdW-DF2 against r²SCAN+rVV10": {"on_each_member's_sign": {"agree": 2, "disagree": 0}, "on_each_pair's_order": {"agree": 1, "disagree": 0}, "mean_difference": -0.055, "mean_absolute_difference_as_percent_of_the_mean_size": 21.4, "mean_absolute_difference_in_changes_between_members_as_percent_of_their_mean_size": 26.3}, "RPBE against r²SCAN+rVV10": {"on_each_member's_sign": {"agree": 1, "disagree": 1}, "on_each_pair's_order": {"agree": 1, "disagree": 0}, "mean_difference": 0.335, "mean_absolute_difference_as_percent_of_the_mean_size": 68.4, "mean_absolute_difference_in_changes_between_members_as_percent_of_their_mean_size": 31.2}}}, {"quantity": "the adsorption energy, in eV", "methods_and_checks": ["Plane-wave PAW DFT on slabs in the DFT code, with no zero-point terms. A learned potential proposed the structures, r²SCAN+rVV10 converged them, and any other method is a single point on those. This sort of step missed our check against measurements. Against 3 measured activation energies for an H atom to take hydrogen from silicon or diamond, with zero-point terms added and the lowest of our mechanisms for each, r²SCAN+rVV10 was off by 0.15 eV on average (131% of their mean size), and too low in each. Most of that error is diamond's, as silicon has almost no barrier. RPBE has no dispersion term, so can put a state that dispersion binds, as it does a large adsorbed molecule, far too high. The methods' agreement is therefore also counted without it."], "members": [{"member": "(000-1), at a surface N atom, with one top atom in four uncovered", "note": "Its own record lists a doubt.", "r²SCAN+rVV10": -0.68, "HSE06-D3(BJ)": -0.59, "rev-vdW-DF2": -0.73, "RPBE": -0.24}, {"member": "(0001)-2×2 with N adatoms, at a surface N adatom", "note": "Its own record lists a doubt. In its adsorbed state the surface is already a radical, so the gas has begun to react.", "r²SCAN+rVV10": -1.4, "HSE06-D3(BJ)": -1.35, "rev-vdW-DF2": -1.31, "RPBE": -0.83}], "agreement": {"margin": 0.03, "all methods but RPBE": {"on_each_member's_sign": {"agree": 2, "disagree": 0}, "on_each_pair's_order": {"agree": 1, "disagree": 0}}, "all methods": {"on_each_member's_sign": {"agree": 2, "disagree": 0}, "on_each_pair's_order": {"agree": 1, "disagree": 0}}, "HSE06-D3(BJ) against r²SCAN+rVV10": {"on_each_member's_sign": {"agree": 2, "disagree": 0}, "on_each_pair's_order": {"agree": 1, "disagree": 0}, "mean_difference": 0.07, "mean_absolute_difference_as_percent_of_the_mean_size": 6.7, "mean_absolute_difference_in_changes_between_members_as_percent_of_their_mean_size": 5.6}, "rev-vdW-DF2 against r²SCAN+rVV10": {"on_each_member's_sign": {"agree": 2, "disagree": 0}, "on_each_pair's_order": {"agree": 1, "disagree": 0}, "mean_difference": 0.02, "mean_absolute_difference_as_percent_of_the_mean_size": 6.7, "mean_absolute_difference_in_changes_between_members_as_percent_of_their_mean_size": 19.4}, "RPBE against r²SCAN+rVV10": {"on_each_member's_sign": {"agree": 2, "disagree": 0}, "on_each_pair's_order": {"agree": 1, "disagree": 0}, "mean_difference": 0.505, "mean_absolute_difference_as_percent_of_the_mean_size": 48.6, "mean_absolute_difference_in_changes_between_members_as_percent_of_their_mean_size": 18.1}}}, {"quantity": "the reaction energy, in eV", "methods_and_checks": ["Plane-wave PAW DFT on slabs in the DFT code, with no zero-point terms. A learned potential proposed the structures, r²SCAN+rVV10 converged them, and any other method is a single point on those. This sort of step missed our check against measurements. Against 3 measured activation energies for an H atom to take hydrogen from silicon or diamond, with zero-point terms added and the lowest of our mechanisms for each, r²SCAN+rVV10 was off by 0.15 eV on average (131% of their mean size), and too low in each. Most of that error is diamond's, as silicon has almost no barrier. RPBE has no dispersion term, so can put a state that dispersion binds, as it does a large adsorbed molecule, far too high. The methods' agreement is therefore also counted without it."], "members": [{"member": "(000-1), at a surface N atom, with one top atom in four uncovered", "note": "Its own record lists a doubt.", "r²SCAN+rVV10": -0.11, "HSE06-D3(BJ)": -0.07, "rev-vdW-DF2": -0.24, "RPBE": -0.23}, {"member": "(0001), at a surface In atom, with one top atom in four uncovered", "note": "Its own record lists a doubt. One of its states has partly filled levels, and so no true spin state.", "r²SCAN+rVV10": -2.28, "HSE06-D3(BJ)": -2.34, "rev-vdW-DF2": -2.53, "RPBE": -2.43}, {"member": "(0001)-2×2 with N adatoms, at a surface N adatom", "note": "Its own record lists a doubt.", "r²SCAN+rVV10": -0.05, "HSE06-D3(BJ)": 0.0, "rev-vdW-DF2": -0.2, "RPBE": -0.21}], "agreement": {"margin": 0.03, "all methods but RPBE": {"on_each_member's_sign": {"agree": 2, "disagree": 0, "too_close_to_tell": 1}, "on_each_pair's_order": {"agree": 3, "disagree": 0}}, "all methods": {"on_each_member's_sign": {"agree": 2, "disagree": 0, "too_close_to_tell": 1}, "on_each_pair's_order": {"agree": 2, "disagree": 0, "too_close_to_tell": 1}}, "HSE06-D3(BJ) against r²SCAN+rVV10": {"on_each_member's_sign": {"agree": 2, "disagree": 0, "too_close_to_tell": 1}, "on_each_pair's_order": {"agree": 3, "disagree": 0}, "mean_difference": 0.01, "mean_absolute_difference_as_percent_of_the_mean_size": 6.1, "mean_absolute_difference_in_changes_between_members_as_percent_of_their_mean_size": 4.9}, "rev-vdW-DF2 against r²SCAN+rVV10": {"on_each_member's_sign": {"agree": 3, "disagree": 0}, "on_each_pair's_order": {"agree": 3, "disagree": 0}, "mean_difference": -0.177, "mean_absolute_difference_as_percent_of_the_mean_size": 21.7, "mean_absolute_difference_in_changes_between_members_as_percent_of_their_mean_size": 5.4}, "RPBE against r²SCAN+rVV10": {"on_each_member's_sign": {"agree": 3, "disagree": 0}, "on_each_pair's_order": {"agree": 2, "disagree": 0, "too_close_to_tell": 1}, "mean_difference": -0.143, "mean_absolute_difference_as_percent_of_the_mean_size": 17.6, "mean_absolute_difference_in_changes_between_members_as_percent_of_their_mean_size": 1.8}}}]}